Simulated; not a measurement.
{"material": "amorphous SiO₂/largely crystalline HfO₂ with an oxide layer of 75% Sr and 25% B", "family": "dipole layers between amorphous silica and largely crystalline hafnia", "design": {"dopant": "B", "codopant": "Sr", "share": 75}, "added_cations_1e14_per_cm2": {"B": 1.81, "Sr": 5.44}, "method": "Learned potentials made this structure. NEP89 quenched the two films, and PET-MAD relaxed them, and then, with every mass set to 25 u, melted the middle of the stack at 5000 K, held it at 3200 K for 4.5 ps, cooled it to 1400 K in 9 ps and then to 100 K, and relaxed it. r²SCAN at 500 eV (PAW, Γ point, dipole correction) then relaxed it for up to 12 steps, towards 0.12 eV/Å. Atoms tagged 0 stayed where the potentials put them, and those tagged 2 moved as one body. The undoped stacks' and crystalline oxides' values were calculated beforehand in the DFT code, with the same PAW files. A threshold shift is the vacuum step of a blank, which is the same stack with a layer of HfO₂, less this stack's.", "check_against_measurements": "This method missed its check: for six elements, differences between mean shifts were 0.32 V off, where 0.25 was allowed and predicting no change gives 0.44. That supports a large change's direction, and not its size. The other quantities are unchecked. No measured shift was compared for B. Measured with Sr alone, in other stacks: the most negative of five caps of unknown dose (Kirsch et al., Applied Physics Letters, 2008), whose shifts were 0.25 to 0.6 V in size (Sivasubramani et al., VLSI Symposium 2007).", "limits": "There is no silicon channel, gate metal or fixed charge, and the layer was put at the interface by hand. The potentials have no explicit long-range electrostatics. PET-MAD's energies favour large dipoles more than r²SCAN's do, so it probably exaggerates differences between layers. The slab's free faces can set its gap. The melt's height is fixed by an assumed volume for each oxide, which the added thickness mostly repeats.", "note": "This is one small glass. Its step scatters from glass to glass by 0.6 to 1.2 V, depending on the layer, so only the mean of many is a prediction. A state's shares are as the DFT code divides it among the atoms, and another division would give other shares.", "zero_of_the_shifts": "The blank only adds HfO₂ to HfO₂, which should shift nothing, yet its vacuum step lies 0.26 ± 0.05 V from that of the stack with no layer, for an unknown cause. So the zero of these shifts is unsure by about that much, and those from the blank were mostly more negative than the measured ones.", "threshold_shift_of_all_cells_V": {"mean": -0.932, "standard_error": 0.089, "cells": 127, "mean_from_the_stack_with_no_layer": -0.661}, "r2SCAN": {"vacuum_step_hafnia_less_silica_eV": -0.591, "slab_gap_eV": 4.379, "highest_filled_state_shares": {"Si": 0.0, "O": 0.95, "Hf": 0.04, "B": 0.0, "Sr": 0.0}, "lowest_empty_state_shares": {"Si": 0.15, "O": 0.65, "Hf": 0.08, "B": 0.02, "Sr": 0.1}, "threshold_shift_V": -1.811, "largest_force_left_eV_per_angstrom": 0.1, "dopants": {"B": {"effective_coordination_number": 2.94, "oxygen_bond_angstrom": 1.379, "share_of_its_oxygens_on_Si": 0.33, "share_of_its_oxygens_on_Hf": 0.33}, "Sr": {"effective_coordination_number": 5.38, "oxygen_bond_angstrom": 2.568, "share_of_its_oxygens_on_Si": 0.48, "share_of_its_oxygens_on_Hf": 0.48}}, "Si_O_Si_bridges": 42, "oxygens_on_one_Si": 12, "O_O_bonds": 0}, "structure_from_the_learned_potentials": {"cell_angstrom": [10.5, 10.5, 29.0], "elements": "Si O O O O O Si Si Si O O Si O O O O Si O Si O O Si Si O O O Si O O Si O O Si Si O Si O Si O O Si Si Si O O O O O Si O O O O O O O O O Si O O O Si O Si O Si O O O Si O Hf Hf Hf O O O O O O O O O O O O Hf Hf Hf O O Hf Hf Hf O Hf Hf O Hf Hf O O O O O Hf O O O Hf Hf O Hf O O O Hf O Hf O O O O O O O O Hf O O O O O O Hf Hf Hf O Hf O O O O O O O B Sr Sr O O O B O Sr Sr Sr O O Sr", "tags": "11100010111010010101100000010100011110001100100101010010101101101001010122221122211221111112112221212121112211112111221221111222221221212221112211111111111111111", "positions_angstrom": [[7.681, 5.239, 11.108], [8.809, 5.135, 9.915], [4.141, 10.468, 9.544], [1.648, 9.165, 5.634], [3.771, 7.743, 5.257], [7.476, 1.032, 5.898], [0.719, 10.19, 11.442], [8.667, 5.42, 8.311], [7.845, 8.049, 16.853], [0.231, 8.944, 12.408], [4.032, 2.985, 11.061], [5.131, 8.196, 6.044], [1.671, 8.933, 14.715], [7.151, 5.95, 8.191], [3.136, 3.356, 7.2], [7.428, 6.92, 11.109], [9.757, 3.975, 6.288], [6.476, 4.07, 10.745], [4.71, 3.02, 7.172], [1.969, 9.626, 10.632], [2.072, 4.12, 9.497], [0.182, 9.459, 6.25], [2.316, 7.725, 5.953], [6.136, 0.165, 7.92], [9.752, 8.157, 5.913], [8.655, 4.036, 7.477], [6.038, 0.501, 6.36], [2.574, 7.598, 12.673], [9.465, 2.635, 5.483], [0.45, 2.3, 12.839], [4.958, 1.707, 6.234], [1.26, 6.576, 5.534], [10.224, 6.617, 6.098], [3.523, 9.369, 10.557], [0.75, 2.45, 14.425], [5.466, 2.856, 10.267], [8.28, 8.334, 18.435], [5.891, 5.716, 7.202], [1.317, 1.88, 8.501], [0.708, 3.971, 7.005], [5.759, 0.049, 9.48], [2.642, 3.909, 11.026], [0.189, 0.71, 8.66], [9.818, 6.382, 7.67], [4.275, 9.666, 11.989], [0.458, 9.828, 7.826], [9.933, 0.17, 5.535], [6.169, 1.356, 10.464], [9.016, 1.282, 6.251], [1.507, 3.329, 12.021], [6.062, 6.858, 6.028], [10.328, 0.315, 10.214], [9.345, 1.273, 7.872], [4.539, 5.926, 8.093], [3.618, 7.879, 9.869], [2.402, 7.455, 7.563], [8.055, 4.982, 12.629], [9.585, 5.311, 5.36], [1.194, 8.008, 13.44], [3.102, 5.341, 11.571], [4.741, 8.423, 7.614], [5.042, 7.067, 11.721], [6.274, 8.038, 11.346], [5.104, 2.772, 8.716], [3.75, 6.485, 12.507], [5.697, 9.625, 5.537], [1.774, 3.389, 8.07], [1.209, 0.847, 12.462], [5.662, 4.224, 6.602], [9.439, 2.306, 12.441], [3.788, 7.325, 8.37], [6.301, 9.123, 10.112], [4.417, 4.558, 23.304], [7.917, 9.81, 23.322], [6.167, 1.893, 22.207], [7.917, 0.778, 21.929], [2.682, 6.258, 16.298], [5.945, 9.833, 19.141], [6.168, 8.516, 23.691], [4.418, 3.305, 21.719], [7.92, 8.56, 21.736], [7.788, 9.408, 16.032], [1.114, 9.994, 17.604], [6.165, 5.705, 23.736], [6.164, 0.459, 23.743], [6.108, 4.428, 19.928], [6.11, 1.987, 20.155], [6.381, 5.891, 18.594], [4.431, 8.694, 19.635], [4.375, 5.038, 15.696], [5.888, 7.206, 19.99], [4.417, 0.777, 21.922], [0.935, 8.895, 19.644], [2.656, 6.129, 18.392], [4.416, 9.812, 23.318], [0.916, 0.779, 21.922], [0.917, 4.559, 23.309], [9.764, 6.484, 18.341], [4.419, 8.557, 21.735], [2.322, 8.695, 16.597], [7.915, 4.557, 23.307], [2.661, 7.341, 20.101], [2.667, 0.462, 23.74], [6.474, 8.999, 12.685], [4.274, 2.085, 18.008], [3.8, 7.936, 17.877], [2.668, 7.148, 22.216], [9.663, 3.266, 23.682], [2.762, 4.556, 19.676], [0.318, 6.753, 13.895], [4.448, 3.344, 19.561], [1.004, 3.377, 19.538], [9.67, 8.518, 23.692], [7.943, 9.923, 19.72], [0.693, 5.029, 18.248], [1.103, 2.232, 17.886], [7.917, 6.033, 21.924], [9.666, 1.896, 22.211], [9.659, 2.68, 20.007], [9.668, 7.149, 22.217], [2.669, 5.706, 23.737], [2.612, 2.085, 20.06], [9.086, 7.021, 16.43], [9.911, 10.092, 19.912], [3.273, 3.568, 15.319], [2.668, 3.266, 23.674], [0.912, 3.306, 21.725], [9.668, 0.461, 23.743], [2.667, 1.895, 22.205], [7.916, 3.306, 21.722], [2.775, 9.958, 19.623], [9.667, 5.706, 23.737], [0.918, 6.03, 21.923], [1.097, 7.582, 17.98], [0.917, 8.556, 21.735], [7.704, 3.047, 19.481], [0.917, 9.813, 23.318], [6.168, 7.148, 22.215], [6.166, 3.264, 23.676], [2.617, 0.956, 18.214], [8.319, 5.257, 18.898], [10.054, 7.308, 20.097], [4.418, 6.031, 21.918], [2.667, 8.518, 23.689], [6.539, 7.068, 16.886], [6.972, 3.551, 17.601], [4.277, 5.955, 13.925], [6.994, 3.319, 16.246], [6.002, 0.544, 16.896], [1.067, 4.726, 15.213], [7.675, 2.245, 15.736], [5.369, 0.444, 13.705], [8.008, 1.058, 18.58], [5.385, 9.934, 12.847], [3.434, 10.415, 16.548], [7.328, 2.662, 13.299], [8.452, 7.108, 13.805], [9.676, 0.931, 16.734], [4.547, 5.128, 17.897], [6.227, 4.131, 15.426], [3.028, 1.256, 14.369]]}, "structure_after_r2SCAN": {"cell_angstrom": [10.5, 10.5, 29.0], "elements": "Si O O O O O Si Si Si O O Si O O O O Si O Si O O Si Si O O O Si O O Si O O Si Si O Si O Si O O Si Si Si O O O O O Si O O O O O O O O O Si O O O Si O Si O Si O O O Si O Hf Hf Hf O O O O O O O O O O O O Hf Hf Hf O O Hf Hf Hf O Hf Hf O Hf Hf O O O O O Hf O O O Hf Hf O Hf O O O Hf O Hf O O O O O O O O Hf O O O O O O Hf Hf Hf O Hf O O O O O O O B Sr Sr O O O B O Sr Sr Sr O O Sr", "tags": "11100010111010010101100000010100011110001100100101010010101101101001010122221122211221111112112221212121112211112111221221111222221221212221112211111111111111111", "positions_angstrom": [[7.731, 5.189, 11.073], [8.854, 5.081, 9.885], [4.205, 10.465, 9.558], [1.648, 9.165, 5.634], [3.771, 7.743, 5.257], [7.476, 1.032, 5.898], [0.669, 10.113, 11.364], [8.667, 5.42, 8.311], [8.038, 8.004, 16.432], [0.211, 8.752, 12.153], [4.076, 2.873, 11.059], [5.131, 8.196, 6.044], [1.657, 8.798, 14.391], [7.151, 5.95, 8.191], [3.136, 3.356, 7.2], [7.535, 6.883, 11.053], [9.757, 3.975, 6.288], [6.498, 4.05, 10.699], [4.71, 3.02, 7.172], [2.011, 9.774, 10.578], [2.101, 4.084, 9.508], [0.182, 9.459, 6.25], [2.316, 7.725, 5.953], [6.136, 0.165, 7.92], [9.752, 8.157, 5.913], [8.655, 4.036, 7.477], [6.038, 0.501, 6.36], [2.656, 7.565, 12.366], [9.465, 2.635, 5.483], [0.402, 2.21, 12.758], [4.958, 1.707, 6.234], [1.26, 6.576, 5.534], [10.224, 6.617, 6.098], [3.533, 9.383, 10.552], [0.617, 2.35, 14.352], [5.503, 2.824, 10.247], [8.466, 8.321, 17.996], [5.891, 5.716, 7.202], [1.317, 1.88, 8.501], [0.708, 3.971, 7.005], [5.812, 0.036, 9.475], [2.69, 3.804, 11.017], [0.189, 0.71, 8.66], [9.818, 6.382, 7.67], [4.309, 9.652, 11.978], [0.458, 9.828, 7.826], [9.933, 0.17, 5.535], [6.242, 1.344, 10.438], [9.016, 1.282, 6.251], [1.598, 3.146, 12.004], [6.062, 6.858, 6.028], [10.272, 0.271, 10.174], [9.345, 1.273, 7.872], [4.539, 5.926, 8.093], [3.54, 7.918, 9.829], [2.402, 7.455, 7.563], [8.091, 4.92, 12.58], [9.585, 5.311, 5.36], [1.246, 7.84, 13.144], [3.181, 5.213, 11.573], [4.741, 8.423, 7.614], [5.098, 6.992, 11.373], [6.353, 7.978, 11.224], [5.104, 2.772, 8.716], [3.864, 6.476, 12.297], [5.697, 9.625, 5.537], [1.774, 3.389, 8.07], [1.067, 0.699, 12.486], [5.662, 4.224, 6.602], [9.453, 2.309, 12.195], [3.788, 7.325, 8.37], [6.4, 9.11, 10.043], [4.612, 4.551, 22.826], [8.112, 9.804, 22.844], [6.362, 1.887, 21.729], [8.112, 0.772, 21.452], [2.803, 6.18, 15.901], [6.133, 9.797, 18.631], [6.364, 8.509, 23.213], [4.613, 3.298, 21.241], [8.116, 8.553, 21.259], [8.003, 9.317, 15.538], [1.294, 9.998, 17.194], [6.36, 5.699, 23.258], [6.359, 0.453, 23.265], [6.291, 4.412, 19.496], [6.3, 1.965, 19.671], [6.586, 5.831, 18.144], [4.632, 8.669, 19.161], [4.471, 4.986, 15.311], [6.078, 7.182, 19.511], [4.612, 0.771, 21.444], [1.12, 8.911, 19.195], [2.838, 6.107, 17.976], [4.612, 9.806, 22.841], [1.112, 0.772, 21.445], [1.112, 4.553, 22.831], [9.949, 6.473, 17.928], [4.614, 8.551, 21.257], [2.483, 8.664, 16.192], [8.11, 4.551, 22.829], [2.853, 7.333, 19.637], [2.862, 0.455, 23.262], [6.493, 8.885, 12.596], [4.465, 2.069, 17.498], [3.993, 7.9, 17.404], [2.864, 7.141, 21.738], [9.858, 3.259, 23.204], [2.96, 4.525, 19.225], [0.442, 6.532, 13.537], [4.653, 3.313, 19.083], [1.204, 3.36, 19.076], [9.865, 8.512, 23.214], [8.123, 9.945, 19.27], [0.874, 5.014, 17.817], [1.322, 2.252, 17.402], [8.113, 6.027, 21.446], [9.861, 1.89, 21.733], [9.866, 2.654, 19.534], [9.864, 7.142, 21.739], [2.864, 5.7, 23.259], [2.809, 2.06, 19.578], [9.279, 6.962, 16.021], [10.081, 10.088, 19.459], [3.315, 3.603, 14.764], [2.863, 3.26, 23.197], [1.107, 3.299, 21.247], [9.863, 0.455, 23.266], [2.862, 1.888, 21.727], [8.111, 3.3, 21.244], [2.985, 9.941, 19.151], [9.862, 5.7, 23.259], [1.114, 6.024, 21.445], [1.267, 7.574, 17.551], [1.112, 8.55, 21.257], [7.914, 3.03, 19.027], [1.112, 9.806, 22.84], [6.363, 7.142, 21.737], [6.361, 3.257, 23.198], [2.808, 0.947, 17.751], [8.537, 5.224, 18.491], [10.235, 7.32, 19.652], [4.613, 6.024, 21.44], [2.862, 8.512, 23.211], [6.741, 7.015, 16.433], [7.156, 3.644, 17.175], [4.547, 6.152, 13.7], [7.094, 3.261, 15.861], [6.157, 0.425, 16.363], [1.082, 4.646, 15.04], [7.795, 2.18, 15.4], [5.547, 0.41, 13.592], [8.194, 1.062, 18.118], [5.475, 9.87, 12.774], [3.568, 10.397, 16.056], [7.326, 2.545, 13.048], [8.606, 7.118, 13.563], [9.893, 0.946, 16.25], [4.725, 5.092, 17.455], [6.243, 3.944, 15.009], [3.156, 1.309, 13.991]]}, "run_times": ["melt and quench of 2 cells with the learned potential PET-MAD, 64 runs (161 atoms): 2,542 to 6,473 s each on 4 vCPUs (AMD EPYC, Intel Xeon).", "r²SCAN relaxation, 127 runs (161 atoms): 115 to 875 s each on 16 vCPUs (AMD EPYC, Intel Xeon).", "HSE06 single point, 4 runs (161 atoms): 391 to 465 s each on 16 vCPUs (AMD EPYC)."]}